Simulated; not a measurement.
{"formula": "BaNi2Si2", "space_group": "Cmcm", "property": "vacancy", "of": {"defect": "Si vacancy", "charge": 0}, "method": {"name": "r²SCAN supercell, relaxed in a fixed cell", "program": "dft", "known_error": "In 25 pure metals the vacancy's energy was 0.3 eV from the measured one on average and up to 1.1 eV off; no alloy or metallic compound was checked, and of magnetic compounds only two oxides, whose O vacancies were 0.3 and 0.9 eV too high."}, "notes": ["It is in a supercell of 60 atoms that repeats every 10.0 Å.", "In the compound the chemical potential of Si is at most its element's, and wherever it is lower, the vacancy costs less by as much."], "structure": {"cell": {"a": 6.45, "b": 5.326, "c": 11.484}, "sites": [["Ba", "4c", 0, 0.2029, 0.25], ["Ni", "8e", 0.204, 0, 0], ["Si", "8f", 0, 0.3113, 0.565]], "relaxed_in": "r²SCAN", "starting_structure": "a measured one from the Crystallography Open Database"}, "values": {"formation_energy_with_its_atom_put_in_its_element_eV": 2.8, "the_same_with_no_atom_moved_eV": 2.98, "element_as": "Si (space group Fd-3m)", "change_of_net_moment_muB": 0.0}, "ground_state": {"method": "r²SCAN", "program": "dft", "energy_above_hull_meV_per_atom": 0, "magnetic_order": "none"}, "notes_on_the_results": {"notes": ["Relaxing moves the nearest atoms: 4 Ni by 0.05 Å outwards on average; 1 Si by 0.12 Å inwards.", "A learned potential (PET-OMat) gave DFT its first guess, and found no other low minimum by pushing the atoms around this vacancy."]}, "run_times": {"this_property": ["The learned potential PET-OMat, relaxations of a supercell with a vacancy (59 atoms, 1 defect position): 39 s on 16 vCPUs (AMD EPYC).", "r²SCAN relaxation in a fixed cell, 2 runs (18 k-points): 53 s (60 atoms, 4 steps) and 74 s (59 atoms, 5 steps) on 16 vCPUs (AMD EPYC).", "r²SCAN single point, 5 runs: from 38 s (10 atoms, 720 k-points) to 5.3 min (59 atoms, 120 k-points) on 16 vCPUs (AMD EPYC), summing to 10 min.", "r²SCAN single point (10 atoms, 108 k-points): 25 s on 4 vCPUs (AMD EPYC).", "Together these used 3.4 vCPU-hours.", "Its runs, timed or not, include those on the perfect crystal, but not any shared ones behind its element's energy."]}}